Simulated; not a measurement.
{"formula": "WO3", "space_group": "Pbcn", "property": "Bader charges", "method": {"name": "r²SCAN, with Bader's analysis of the density", "program": "our DFT code", "known_error": "In our tests on over 100 crystals, our DFT code's and VASP's mean charges of an element differed by 0.01 e in the median, and by about 0.3 e at most, in perchlorates, where our DFT code's match a calculation with all the electrons."}, "notes": ["Sites are numbered by element in the order of the structure's list, and are given only where an element's atoms differ by 0.05 e or more.", "A Bader charge is not an oxidation state: in a salt it's usually smaller, and in an alloy it also counts how the atoms share the space.", "Our own script averages the atoms' charges, and gives any maximum of the density on a bond between two like atoms of a non-metal or metalloid to those atoms.", "The values leave out spin–orbit coupling.", "The remaining notes are on the crystal's structure and ground state.", "A measured crystal that otherwise matches it is reported with a distortion to a lower symmetry, which the calculated one lacks.", "The gap in r²SCAN is typically 20 to 30% too narrow, by our tests."], "structure": {"cell": {"a": 7.338, "b": 7.769, "c": 7.58}, "sites": [["W", "8d", 0.2482, 0.2181, 0.0279], ["O", "8d", 0.0004, 0.2206, 0.9655], ["O", "8d", 0.2144, 0.2424, 0.2594], ["O", "8d", 0.2181, 0.4948, 0.0122]], "relaxed_in": "r²SCAN", "starting_structure": "a calculated one from the Materials Project"}, "values": {"mean_charges_e": {"W": 3.19, "O": -1.06}, "charges_of_unlike_sites_e": {"O1": -1.1, "O2": -1.06, "O3": -1.03}, "mean_basin_volumes_Å3": {"W": 9.0, "O": 14.6}}, "ground_state": {"method": "r²SCAN", "program": "our DFT code", "energy_above_hull_meV_per_atom": 0, "magnetic_order": "none"}, "notes_on_the_results": {"notes": ["The basins leave out 2% of the cell, where the density is under 0.001 electrons per bohr³."]}, "run_times": {"this_property": ["Our DFT code, r²SCAN single point with Bader charges (32 atoms, 96 k-points): 16 s on 16 vCPUs (AMD EPYC)."]}}